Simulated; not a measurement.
{"material": "amorphous Si₅₁Ca₄₉ oxynitride with 39% N", "nominal_atomic_percent": {"Ca": 21.65, "N": 21.77, "O": 34.05, "Si": 22.53}, "how_its_cells_were_made": "The learned potential PET-MAD-S 1.6 cooled 6 melts of about 101 atoms (starting temperature 3700 to 4200 K) at 81 to 93 K/ps, with its pressure corrected to DFT's, to 45% of their starting temperature, and then to 300 K in a few ps. VASP, in r²SCAN+rVV10 without spin, then relaxed each glass's atoms and volume at 0 K. Springs kept the hot anions from pairing. So fast a quench leaves more disorder than a real glass has, and the composition may really crystallise or unmix.", "cell": "Number 3 of 6. One cell's values scatter about the glass's.", "atoms_in_the_cell": {"Ca": 22, "N": 22, "O": 33, "Si": 22}, "structure": {"method": "A learned potential's quench, last relaxed in r²SCAN+rVV10 by our DFT code.", "cubic_cell_side_angstrom": 10.927, "positions_angstrom": {"Ca": [[6.02, 0.13, 0.95], [9.15, 9.96, 4.2], [0.35, 1.42, 6.54], [4.71, 5.55, 8.44], [3.57, 8.6, 6.83], [1.74, 7.51, 3.05], [5.07, 3.13, 3.39], [8.52, 10.11, 8.29], [7.14, 7.26, 6.19], [10.79, 2.31, 3.83], [10.85, 10.53, 0.96], [10.42, 4.79, 9.85], [5.08, 8.93, 3.33], [6.6, 5.27, 0.69], [2.96, 0.33, 1.6], [0.85, 9.5, 8.89], [5.77, 2.49, 6.98], [3.49, 1.03, 9.01], [3.73, 8.17, 10.66], [10.68, 4.88, 6.07], [9.73, 5.64, 2.8], [7.62, 2.41, 9.82]], "N": [[10.19, 2.23, 10.41], [4.01, 1.88, 5.42], [6.86, 3.34, 5.13], [10.3, 7.14, 1.12], [1.2, 4.85, 8.35], [8.08, 7.3, 9.02], [2.99, 3.86, 10.36], [0.32, 8.67, 4.49], [1.46, 9.84, 6.53], [6.36, 9.38, 7.27], [1.19, 6.96, 6.63], [7.54, 4.34, 2.69], [9.89, 8.52, 7.2], [6.6, 9.6, 10.0], [9.58, 2.74, 5.79], [7.49, 0.68, 5.92], [3.55, 3.46, 7.55], [0.27, 7.15, 9.38], [3.61, 4.66, 4.82], [1.56, 3.26, 5.13], [2.64, 10.5, 3.89], [2.11, 6.36, 0.72]], "O": [[8.38, 1.72, 3.53], [9.1, 9.51, 2.01], [4.8, 0.86, 3.03], [7.07, 9.11, 4.69], [1.42, 2.26, 8.55], [6.79, 5.22, 7.6], [8.15, 4.65, 9.91], [2.55, 4.07, 2.39], [5.65, 3.57, 9.75], [2.94, 7.12, 8.7], [6.04, 5.87, 4.34], [1.42, 0.39, 10.21], [4.08, 9.83, 8.8], [7.65, 7.67, 0.72], [4.91, 10.3, 5.26], [5.69, 6.9, 10.15], [4.91, 4.0, 1.29], [4.77, 6.71, 6.39], [9.57, 9.27, 10.41], [0.86, 5.48, 3.79], [10.42, 0.47, 8.42], [5.89, 0.85, 8.65], [9.45, 5.73, 7.87], [4.42, 9.52, 1.34], [7.42, 2.06, 1.06], [1.43, 8.85, 0.32], [0.67, 4.13, 0.72], [0.09, 0.34, 4.58], [3.8, 7.23, 3.98], [9.71, 3.25, 1.96], [8.58, 5.72, 4.83], [4.34, 1.58, 0.15], [0.78, 1.58, 1.76]], "Si": [[9.16, 8.38, 0.83], [2.31, 3.71, 8.7], [10.88, 2.68, 0.94], [2.23, 4.69, 0.84], [0.79, 7.33, 0.19], [0.42, 8.39, 6.2], [6.52, 10.23, 5.8], [4.53, 3.2, 10.87], [7.33, 4.77, 4.36], [5.71, 10.12, 8.65], [3.98, 0.51, 4.44], [9.73, 7.36, 8.41], [7.93, 5.61, 8.61], [4.5, 6.11, 4.92], [1.52, 6.49, 8.2], [0.34, 1.37, 9.46], [6.93, 7.97, 10.16], [8.11, 2.15, 5.24], [8.12, 2.81, 2.31], [1.26, 10.12, 4.81], [2.09, 4.43, 3.97], [3.13, 3.24, 5.87]]}}, "density": {"method": "The volume that VASP's r²SCAN+rVV10 gave after the learned potential's quench.", "known_error": "It was 4% from the measured density (root mean square) in 45 oxide glasses and dense films.", "g_per_cm3": 2.97}, "thermal_conductivity": {"method": "Calculated by the harmonic theory of Allen and Feldman, in r²SCAN+rVV10 without spin, by our plane-wave PAW DFT code. That relaxed the cell's atoms again at its volume, to 0.003 eV/Å, and found its force constants by perturbation theory, at 500 eV and Γ. They were interpolated to 4×4×4 wavevectors, with the long-ranged forces of the Born charges. A mode's diffusivity sums its couplings to the others by the heat flux, and we gave that sum's delta function a Gaussian's standard deviation of 1.3 meV, which is four spacings of the lower half of the modes. The modes have Bose–Einstein statistics, and the structure is frozen at every temperature. Anharmonicity, the long free paths of sound waves, any electrons' heat and a film's interfaces are left out.", "known_error": "It usually reads low, and it failed its check on films. For about 55 bulk oxide glasses at room temperature, it gave a median 0.8 of the measured value, and 0.65 to 1.1 for eight in ten. About a quarter of those were measured as diffusivities, which we multiplied by our own heat capacities. For 19 oxide and nitride films the median was 0.8 too, but that range was 0.5 to 1.6, and it predicted the changes between one laboratory's films no better than assuming none. In–Zn and In–Ga–Zn oxides read 0.45 to 0.75, and no oxide of Hf or Zr could be checked. Other temperatures are nearly unchecked, and the cold values can be much lower still, as Si₃N₄'s was at 100 K.", "at_300_k_w_per_m_k": 0.923, "along_x_y_and_z_at_300_k_w_per_m_k": [0.933, 0.909, 0.928], "by_temperature_w_per_m_k": {"100 K": 0.469, "150 K": 0.657, "200 K": 0.78, "250 K": 0.864, "300 K": 0.923, "400 K": 1.0, "500 K": 1.04, "600 K": 1.07}}, "dielectric_response": {"method": "Perturbation theory in r²SCAN+rVV10 by our DFT code, on a shifted 2×2×2 mesh, with the ions' part from the harmonic modes at Γ. One soft mode can dominate that part in a cell.", "known_error": "These weren't themselves checked against measurements. In 356 oxide cells both constants were a median 2% above those of a method in VASP, whose static constant erred by about 25% against measured oxides. That one was 1.6 to 1.8 times too high for five of nine films with much La or Zr, and only 0.4 to 0.6 of the four highest measured constants, those of Nb₂O₅, SrTa₂O₆, LaLuO₃ and a bismuth borate.", "electronic_dielectric_constant": 3.38, "static_dielectric_constant": 11.9, "mean_born_charges_e": {"Ca": 2.38, "N": -2.32, "O": -2.01, "Si": 2.96}}, "run_times": ["r²SCAN+rVV10 relaxation, perturbation theory with a field and Allen–Feldman sums in our DFT code (99 atoms): 296 s on 16 vCPUs (AMD EPYC)."]}